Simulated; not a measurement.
{"formula": "Ba2PuAmO6", "space_group": "Fm-3m", "property": "relaxed structure and formation energy", "method": {"name": "r²SCAN", "program": "dft", "known_error": "On compounds of Pa to Cm in our tests, with or without rVV10, it missed over 50 measured formation enthalpies by 0.07 to 0.08 eV per atom and 147 volumes by 2.2% on average."}, "notes": ["DFT took every step of the relaxation. No distortion of lower symmetry was looked for, except any that an order of spins or orbitals brings, so the crystal may be unstable against one.", "The values with spin–orbit coupling rest on a further run, with no atom moved and the spins started along c. All the others leave it out. With Pa to Cm we haven't tested the coupling's effect on the formation energy against measurement, and it can differ much between functionals and between programs.", "The hull is built from a list of measured and predicted phases of these elements, in the same method. Most of those were relaxed by a learned potential and then loosely by DFT, which in a few left the potential's cell as it was.", "In our tests the cohesive energies of Th to Cm missed by up to 1 eV per atom.", "The density takes Pu's mass number as 244.", "The density takes Am's mass number as 243.", "Our list of phases has no other structure of this formula, so none was compared.", "Nearly all the compounds of Am from which the hull is built are copies of like elements' compounds, so a missing competing phase is likelier than usual.", "A partly filled 5f shell has several states in r²SCAN, and a calculation can end in one that is up to 0.1 eV per atom above the lowest, with another gap and another ranking of the magnetic orders. In our tests against measurement, r²SCAN bound trivalent americium too weakly, by about 0.8 eV for each Am atom, and tetravalent by 0.4. So it can make americium divalent where it really isn't.", "The moments on plutonium and americium are the spins alone, without the orbital moment, which opposes the spin and is usually as large or larger. The real moments on plutonium and americium, and their order, may be quite different, or they may vanish.", "Its two gaps alone don't show whether spin–orbit coupling has inverted the bands.", "With spin–orbit coupling a gap in r²SCAN is usually too narrow, unless the bands are inverted, so it needn't be nearer the real one than the gap without.", "r²SCAN can choose the wrong magnetic order, or give one to a crystal that really has none."], "structure": {"cell": {"a": 8.787}, "sites": [["Ba", "8c", 0.25, 0.25, 0.25], ["Pu", "4a", 0, 0, 0], ["Am", "4b", 0.5, 0.5, 0.5], ["O", "24e", 0.2495, 0, 0]], "relaxed_in": "r²SCAN", "before_relaxation": {"source": "a guess, made by putting other elements into another crystal's structure, with its cell estimated from like compounds, by learned potentials and a fit to DFT's volumes", "space_group": "Fm-3m", "cell": {"a": 8.762}, "sites": [["Ba", "8c", 0.25, 0.25, 0.25], ["Pu", "4a", 0, 0, 0], ["Am", "4b", 0.5, 0.5, 0.5], ["O", "24e", 0.241, 0, 0]]}}, "values": {"formation_energy_eV_per_atom": -3.168, "energy_above_hull_meV_per_atom": 42, "cohesive_energy_eV_per_atom": 5.83, "band_gap_eV": 0.32, "gap_is_direct": true, "least_direct_gap_eV": 0.32, "density_g_per_cm3": 8.4, "volume_Å3_per_atom": 16.96, "magnetic_order": "antiferromagnetic", "kind_of_order_is_decided_in_this_method": true, "net_moment_μB_per_formula_unit": 0.0, "formation_energy_with_spin_orbit_eV_per_atom": -3.227, "band_gap_with_spin_orbit_eV": 0.14, "dimensions_of_bonding": 3, "is_polar": false, "nearest_neighbours_Å": {"Pu–O": 2.19, "Am–O": 2.2, "Ba–O": 3.11}, "neighbours": {"Ba": "12 O at 3.11 Å [BaO₁₂ cuboctahedron]", "Pu": "6 O at 2.19 Å [PuO₆ octahedron]", "Am": "6 O at 2.20 Å [AmO₆ octahedron]", "O": "1 Pu at 2.19 Å, 1 Am at 2.20 Å and 4 Ba at 3.11 Å"}, "shortest_distances_of_other_pairs_Å": {"Ba–Pu": 3.8, "Ba–Am": 3.8}, "lowest_mixture_of_other_formulas": [{"formula": "BaAmO3", "space_group": "R-3c", "share_of_atoms": 0.5, "formation_energy_eV_per_atom": -3.08, "structure_is_by_analogy": true}, {"formula": "BaPuO3", "space_group": "Pnma", "share_of_atoms": 0.5, "formation_energy_eV_per_atom": -3.34, "structure_is_from": "the Materials Project"}], "energy_above_that_mixture_meV_per_atom": 42}, "notes_on_the_results": {"notes": ["Through its 12 O, Ba shares faces with 6 Ba, 4 Pu and 4 Am, and corners with 12 Ba. Through its 6 O, Pu shares faces with 8 Ba, and corners with 6 Am. Through its 6 O, Am shares faces with 8 Ba, and corners with 6 Pu.", "The formation energy is relative to bcc Ba, distorted δ-Pu (not its usual form, antiferromagnetic in r²SCAN, unlike the real metal), distorted double hcp Am (antiferromagnetic in r²SCAN, unlike the real metal) and O₂ molecules.", "The relaxed crystal is itself among the listed phases, one built by analogy with a form of Ba₂NdPuO₆.", "Plutonium and americium have no stable isotopes, so this crystal is radioactive.", "In its magnetic order, a distortion strains the crystal by up to 0.8% and shifts atoms by up to 0.05 Å, which is averaged out in the structure that is given. Before that averaging, Am has 6 O (4 at 2.17 and 2 at 2.26 Å); Pu has 6 O (2 at 2.16 and 4 at 2.21 Å).", "Its gap is called direct or indirect in the zone of the magnetic cell, which is twice as large as the crystal's primitive cell and folds its bands. r²SCAN puts the filled 5f levels of plutonium and americium too high and the empty ones too low, so the real gap may be much wider than r²SCAN's, as it was by 1.5 to 2 eV in our tests of three dioxides."]}, "run_times": {"relaxation_and_ground_state": ["r²SCAN single point, 13 runs (10 atoms, spin-polarised): from 18 s (4×4×4 k-mesh) to 49 s (5×5×5 k-mesh, light settings) on 4 vCPUs (Intel Xeon), summing to 7.5 min.", "r²SCAN single point, 9 runs (spin-polarised): from 10 s (20 atoms, 108 k-points, light settings) to 2.0 min (40 atoms, 54 k-points, light settings) on 16 vCPUs, summing to 6.4 min.", "r²SCAN relaxation, 6 runs (spin-polarised): from 38 s (10 atoms, 6×6×6 k-mesh, 6 steps) to 8.5 min (40 atoms, 54 k-points, 6 steps) on 16 vCPUs, summing to 14 min.", "r²SCAN single point with band energies, 3 runs (20 atoms, spin-polarised): from 19 s (36 k-points, bands at 12 k-points) to 55 s (108 k-points, bands at 62 k-points) on 16 vCPUs (Intel Xeon), summing to 1.8 min.", "r²SCAN+SOC single point with band energies, 2 runs (20 atoms, 36 k-points): 3.3 min (bands at 12 k-points) and 15 min (with a search for the band edges over many further k-points) on 16 vCPUs (Intel Xeon).", "Together these used 11 vCPU-hours."]}}